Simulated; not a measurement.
{"formula": "Mg2Rh3In", "space_group": "Cmmm", "property": "optical response and colour of a metal", "method": {"name": "r²SCAN", "program": "dft", "known_error": "In our tests on 21 metals, its reflectance near 633 nm missed the measured one by 4 percentage points in the median, but by 19 to 28 in copper, TiN and AuAl₂, and in an earlier test by 38 in VN."}, "notes": ["The spectrum is that of independent particles, without local fields or spin–orbit coupling. The free electrons' damping isn't calculated, but taken as 0.1 eV. The transitions between bands are smeared by 0.1 eV, and their lifetimes, which would smooth peaks and dips, are left out.", "A reflectance is a flat surface's at normal incidence, and the colour is that of its mirror reflection in daylight. They and ε are means over polarisations. The film is free-standing and has that mean ε, and the sunlight is AM1.5G. The sphere is far smaller than the wavelength, and a value for a range is a mean over photon energy.", "The lowest plasmon is taken as the first energy at which ε₁ rises through zero with an ε₂ under 2, or under 5 if that zero is sharp. The strongest peak of energy loss can lie far higher. Over 8 eV ε₁ often grazes zero, so the plasmon can be many eV wide, and another zero could have counted. Its energy hasn't been tested against measurement."], "values": {"unscreened_plasma_energy_of_free_electrons_eV": 5.88, "least_unscreened_plasma_energy_over_polarisations_eV": 5.69, "polarisation_of_plasmon_and_onset": "none, as they are those of the mean ε", "lowest_plasmon_eV": 15.21, "interband_onset_eV": null, "reflectance_percent": {"450 nm": 53, "550 nm": 53, "633 nm": 55, "650 nm": 56}, "permittivity_at_633_nm": {"ε1": -4.0, "ε2": 16}, "interband_ε2": {"0.5 eV": 41, "0.75 eV": 23, "1 eV": 17, "1.25 eV": 14, "1.5 eV": 15, "2 eV": 15, "3 eV": 8.9, "5 eV": 8.0}, "plasmonic_quality_−ε1/ε2_at_633_nm": 0.25, "colour_CIELAB": {"L*": 78, "a*": 1, "b*": 1, "C*": 1}, "sunlight_absorbed_by_an_opaque_piece_percent": 38, "daylight_through_a_10_nm_film_percent": 30, "width_of_hyperbolic_range_eV": 0.0, "absorption_of_a_small_sphere_in_water_um2_per_um3": {"400 to 700 nm": 22, "700 to 1350 nm": 7.2}, "mean_interband_ε2_from_800_to_2500_nm": 20}, "structure": {"cell": {"a": 4.415, "b": 13.245, "c": 3.147}, "sites": [["Mg", "4i", 0, 0.3321, 0], ["Rh", "2c", 0.5, 0, 0.5], ["Rh", "4j", 0, 0.1681, 0.5], ["In", "2a", 0, 0, 0]], "relaxed_in": "r²SCAN", "starting_structure": "a calculated one from the Alexandria database"}, "ground_state": {"method": "r²SCAN", "program": "dft", "energy_above_hull_meV_per_atom": 9, "magnetic_order": "none"}, "notes_on_the_results": {"notes": ["The free electrons' plasma energy is 5.88 eV (5.7 along a, 5.9 along b and 6.0 along c). The mean ε₁ first rises through zero at 4.08 eV, but with an ε₂ of 5.0 that is too damped to count as a plasmon. With such a loss a zero counts only if its width is under a fifth of its energy, and this one's width is 2.73 eV. The lowest zero that is sharp, or has little loss, is the plasmon at 15.21 eV.", "Up to 8 eV, the mean ε₂ of the transitions between bands has a local peak of 7.9 at 5.0 eV. It is already over 1 at 0.3 eV, the lowest energy that is looked at, so no onset is given. A clear window, in which it stays under 1 just above the plasmon, is looked for only where the plasmon lies under 5 eV.", "Between 0.5 and 5 eV, a small sphere of it in water absorbs with its most prominent peak at 3.84 eV, where its cross-section for each volume is 65 μm² per μm³ and ε is −1.1 + 4.8i for the polarisation that absorbs most. The sphere's plasmon needs ε₁ near −3.5 and a small ε₂.", "From 6.51 eV to 6.93 eV, ε₁ is negative for one polarisation and positive for another, and that is the widest of several such stretches. But to count as hyperbolic it has to be larger in size than ε₂ in both, and no such range is 0.05 eV wide. Within that stretch it comes nearest at 6.73 eV, where ε is 0.26 + 3.7i along a, 0.27 + 3.7i along b and −0.31 + 4.1i along c."]}, "run_times": {"this_property": ["r²SCAN single point with independent-particle optics (6 atoms, 640 k-points, 44 empty bands): 24 min on 4 vCPUs (AMD EPYC)."]}}